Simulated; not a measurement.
{"formula": "ZnInGaO4", "space_group": "Cmcm", "property": "surface energy and band edges", "of": {"face": "(0 1 0)", "termination": "half a plane of In2O4, with ZnGa at 1.41 Å beneath it as cut"}, "method": {"name": "r²SCAN on a slab, with HSE06 for the band edges that are marked so", "program": "dft", "known_error": "In our tests on ten faces, ionisation energies were on average 0.4 eV off in HSE06 and 0.8 in r²SCAN, and up to 1.1 and 1.7 too low (MgO), and seven faces' affinities 0.3 and 0.4 eV off on average, and up to 0.9 and 1.2; the surface energy is untested."}, "notes": ["The cut leaves half of one plane on each side, and a face that ends in a whole plane can have very different values.", "The cut breaks 16.1 In–O (2.12 to 2.21 Å), 5.4 Ga–O (1.90 Å) and 5.4 Zn–O (2.06 Å) bonds per nm², for the two new faces together.", "The slab is bare and stoichiometric. A learned potential (PET-OMat) chose its cut and starting positions, from which r²SCAN relaxed it, with its middle held. A reconstruction may have been missed.", "The remaining notes are on the crystal's structure and ground state.", "The gap of an oxide of Zn, Cd, In or tetravalent Sn in r²SCAN is often half the real one."], "caution": "Some of these results are doubtful; see the notes after them.", "structure": {"cell": {"a": 5.797, "b": 8.96, "c": 6.419}, "sites": [["Zn", "4c", 0, 0.3383, 0.25], ["In", "4a", 0, 0, 0], ["Ga", "4c", 0, 0.6536, 0.25], ["O", "8f", 0, 0.2367, 0.5119], ["O", "8g", 0.2389, 0.5086, 0.25]], "relaxed_in": "r²SCAN", "starting_structure": "a calculated one from the Alexandria database", "slab": {"atoms": 70, "thickness_A": 22.4, "surface_cell": {"a": 5.8, "b": 6.42, "gamma": 90.0}}}, "values": {"surface_energy_J_per_m2": 1.3, "ionisation_energy_eV": 6.86, "electron_affinity_eV": 5.27, "ionisation_energy_hse06_eV": 7.71, "electron_affinity_hse06_eV": 4.97, "gap_at_face_eV": 1.59, "tensile_surface_stress_averaged_over_directions_N_per_m": -0.5, "outer_atoms_move_out_from_slab_middle_A": {"O": {"least": -0.42, "greatest": 0.16}, "In": -0.89}}, "ground_state": {"method": "r²SCAN", "program": "dft", "energy_above_hull_meV_per_atom": 62, "magnetic_order": "none"}, "notes_on_the_results": {"notes": ["Relaxing forms new Ga–O bonds of 1.85 Å in place of severed ones.", "It moves Ga atoms by up to 2.0 Å, so the values are of a face that has rearranged, and may no longer end as it was cut.", "The surface stress isn't converged with thickness: a thinner slab gives -0.8 N/m.", "Another cut of this face gives 1.3 J/m².", "The remaining notes are on the crystal's structure and ground state.", "Another structure of this formula, one from the Materials Project in space group R3m, lies 40 meV per atom below the crystal."]}, "run_times": {"this_property": ["The learned potential PET-OMat, first guess at the structure, which DFT may not use (14 atoms): 8 s on 4 vCPUs (Intel Xeon).", "The learned potential PET-OMat, screening and relaxations of candidate slabs, 3 runs (at most 128 atoms): from 98 s (1 face) to 6.2 min (12 faces) on 16 vCPUs, summing to 9.5 min.", "r²SCAN relaxation in a fixed cell, 8 runs (cell with vacuum): from 13 s (42 atoms, 9 k-points, 6 steps) to 50 s (70 atoms, 9 k-points, 7 steps) on 16 vCPUs (AMD EPYC), summing to 3.6 min.", "r²SCAN single point, 8 runs (cell with vacuum): from 13 s (56 atoms, 6 k-points) to 40 s (70 atoms, 16 k-points) on 16 vCPUs (AMD EPYC), summing to 3.3 min.", "r²SCAN single point, 8 runs: from 13 s (14 atoms, 80 k-points) to 49 s (42 atoms, 16 k-points, cell with vacuum) on 4 vCPUs (AMD EPYC), summing to 3.4 min.", "r²SCAN single point with band energies, 4 runs (bands at 22 k-points, cell with vacuum): from 55 s (70 atoms, 16 k-points) to 1.9 min (70 atoms, 25 k-points) on 16 vCPUs (AMD EPYC), summing to 5.6 min.", "r²SCAN single point with band energies, 2 runs (14 atoms, bands at 1 k-point): 9 s (48 k-points) and 10 s (64 k-points) on 4 vCPUs (AMD EPYC).", "HSE06 single point (14 atoms, 64 k-points): 14 s on 16 vCPUs (AMD EPYC).", "HSE06 single point, 4 runs (cell with vacuum): from 4.1 min (42 atoms, 9 k-points) to 16 min (56 atoms, 6 k-points) on 16 vCPUs (AMD EPYC), summing to 31 min.", "Together these used 15 vCPU-hours.", "These runs were for 4 cuts of its faces together."]}}